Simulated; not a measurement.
{"formula": "BaMg30CoO32", "space_group": "P4/mmm", "property": "magnetic ground state among collinear orders", "method": {"name": "r²SCAN+U (U = 2.3 eV on Co)", "program": "dft", "known_error": "On oxides and halides with a U in our tests, it told rightly whether a magnet has a net moment or is an antiferromagnet in 158 of 184, missed measured ordered moments by 0.3 μB on average, and gave an order to 10 of 11 that really have none. Its competing phases and elements may have used any of our builds. Put on one zero, their energies agreed within 0.13 meV per atom in nine of ten, but about one magnetic run in fifty ended in another state."}, "notes": ["The moments are spins alone, and a site's is that within a sphere whose radius is about 0.4 of its atom's shortest bond.", "A label such as O1 counts that element's sites, in the structure's order.", "In our tests on oxides, the gap in r²SCAN with a U missed measured ones by 0.5 eV on average, and was about as often too wide as too narrow."], "caution": "Some of these results are doubtful; see the notes after them.", "structure": {"cell": {"a": 8.555, "c": 8.533}, "sites": [["Ba", "1a", 0, 0, 0], ["Mg", "1c", 0.5, 0.5, 0], ["Mg", "1d", 0.5, 0.5, 0.5], ["Mg", "2e", 0, 0.5, 0.5], ["Mg", "2f", 0, 0.5, 0], ["Mg", "4j", 0.2572, 0.2572, 0], ["Mg", "4k", 0.2501, 0.2501, 0.5], ["Mg", "8s", 0.2582, 0, 0.2572], ["Mg", "8t", 0.2509, 0.5, 0.2511], ["Co", "1b", 0, 0, 0.5], ["O", "2g", 0, 0, 0.2775], ["O", "2h", 0.5, 0.5, 0.2513], ["O", "4i", 0, 0.5, 0.2548], ["O", "4l", 0.2785, 0, 0], ["O", "4m", 0.2599, 0, 0.5], ["O", "4n", 0.2556, 0.5, 0], ["O", "4o", 0.252, 0.5, 0.5], ["O", "8r", 0.2493, 0.2493, 0.2497]], "relaxed_in": "r²SCAN+U (U = 2.3 eV on Co)", "starting_structure": "a calculated one from the Materials Project"}, "values": {"magnetic_order": "ferromagnetic", "kind_of_order_is_decided_in_this_method": false, "net_moment_μB_per_formula_unit": 3.0, "magnetisation_T": 0.056, "site_moments_μB": {"Co": 2.48, "O1": 0.05, "O5": 0.04}, "list_of_orders": [{"order": "spins opposed in all of the Co–Co pairs at 8.53 Å and all at 8.56 Å", "energy_meV_per_magnetic_atom": -0.8}, {"order": "spins opposed in all of the Co–Co pairs at 8.53 Å and half at 8.56 Å", "energy_meV_per_magnetic_atom": -0.7}, {"order": "spins opposed in all of the Co–Co pairs at 8.53 Å and none at 8.56 Å", "energy_meV_per_magnetic_atom": -0.7}, {"order": "spins opposed in none of the Co–Co pairs at 8.53 Å and half at 8.56 Å", "energy_meV_per_magnetic_atom": 0.0}, {"order": "parallel spins", "energy_meV_per_magnetic_atom": 0}]}, "ground_state": {"method": "r²SCAN+U", "program": "dft", "energy_above_hull_meV_per_atom": 86}, "notes_on_the_results": {"notes": ["By their coarse meshes of k-points, the list's energies can be several meV off.", "The magnetic order is undecided, since the lowest states are too close to rank with confidence. One of them has opposed spins and no net moment, and the values are for another. The spins lie 8.5 Å or more apart and hardly couple, so they would be paramagnetic at all but the lowest temperatures.", "No state is clearly lower than this one, of those found from seven collinear starts. The list's distances and energies, per Co, are from rougher runs with fewer k-points, on the structure relaxed from parallel spins. With the full k-points, and relaxed only where that promised a gain, the best other state lies 0.8 meV per Co lower. That is so slight that parallel spins are shown by convention. The gap depends on the order: in r²SCAN+U and on the same k-points, another state, with opposed spins and no net moment, has a gap that is 0.29 eV wider. The list leaves out further states, from 0.0 up.", "The electrons with a U may settle in several states, and this is the lowest that a search found in this cell. The orbitals with a U have less symmetry than the starting structure, and the atoms were free to follow. A run that starts from free atoms' orbitals, with high parallel spins, ends instead in a metal. That lies 13 meV per atom above the lowest state that a search of the orbitals finds, with both on a starting guess that a learned potential had relaxed and DFT hadn't."]}}